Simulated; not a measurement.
{"series": "Water molecules in amorphous In–Zn oxides", "what_changes": "Zn's share of the cations, and the rate of cooling where the members' names differ in it", "about": "These values are gathered from the members' own records, and the series may have further members that aren't given here. A pair of members is compared in the methods that have both. The methods disagree on it if two put it in opposite orders, each by more than any stated margin, and it's otherwise too close to tell if one is within that margin. Signs are counted likewise. A percentage is null where the mean size is within the margin. Agreement between methods doesn't show that they're right.", "quantities": [{"quantity": "the mean over sites of the formation energy at charge 0, as two hydroxyls, in eV", "methods_and_checks": ["Plane-wave PAW DFT in our DFT code, in periodic amorphous cells of about 72 metal atoms that a learned potential quenched and r²SCAN relaxed. r²SCAN found the structures, and the hybrids are single points there. DD-PBE0 has 1/ε∞ of exact exchange, and HISS is a double range-separated hybrid. Each site is an O that was chosen beside its cell's widest void. \"HSE06, relaxed\" is no single point, but has each structure converged again in HSE06. At each charge DFT relaxed starting structures about the site. Where a first round of those gave a form of the wanted sort, with an even number of electrons, a learned potential proposed more. The lowest form of that sort was taken, which needn't be the lowest in the cell. Where hops were searched, it then settled, step by step, into any lower minimum that it reaches with its charge kept, either over less than 0.2 eV or, if that minimum is no hop away, by a way no higher than its lowest hop. The film wasn't annealed about it. Only the neutral molecule was searched, whole or split into two hydroxyls. For those, each H in turn was also tried on every O within 6 Å of the chosen one, so they needn't be neighbours. The first starts lay within about 3.5 Å of the chosen O, and were followed wherever they relaxed to. No dispersion correction was added, which would lower a molecule's energy in the film. Its turning and rattling are treated as harmonic vibrations, which is crude in a wide void. A formation energy counts from the free molecule at rest. A site that has no such form, as one that traps nothing, has no value. Two sites that lead to one form count once. The methods share their sites, so they can agree on a difference that is only the sites' scatter. At 30 sites of ten such defects in three compositions, r²SCAN's search was repeated with up to twice the starts and other random shakes. Of their 55 forms, 51 kept their energy within 0.05 eV. The other four differed by 0.3 to 0.5 eV (20 to 35% of r²SCAN's mean gap), two each way, so a search can miss a lower form. In cells four times as large, relaxed again in r²SCAN at the lower cutoff and with no new search, 55 formation energies moved by 0.13 eV, and 39 levels by 0.12 (root mean squares; both about 9% of that gap). Those of charged added O, of two holes and of two trapped electrons moved by up to 0.5. At the same structures, 16 r²SCAN levels differed in VASP by 0.04 eV, and 47 formation energies by 0.08 (root mean squares; 3 and 6% of that gap). No energy or level of this defect in an amorphous film was compared with a measurement, so those and their trends with composition are unchecked. In crystals, the enthalpies of making Zn(OH)₂, GaOOH and In(OH)₃ from their metals' oxides and water vapour were compared with measured ones, at 298 K and with r²SCAN's harmonic modes. HSE06's were 20% off (0.14 eV for each H₂O; a root mean square), within our bar of 0.2 eV, DD-PBE0's 19%, HISS's 18% and r²SCAN's 6%. HSE06's changes between metals were off by 97% of the measured changes (0.2 eV), which misses our bar of 50%, mostly as it binds GaOOH's water too weakly. The other hybrids' were about as far off, and r²SCAN's by 25%."], "members": [{"member": "In:Ga:Zn = 1:0:0, cooled at 30 K/ps", "note": "Over 6 of 7 sites, with a standard error of about 0.12.", "r²SCAN": -1.5, "HSE06": -1.14, "DD-PBE0": -1.15, "HISS": -1.29, "HSE06, relaxed": -1.14}, {"member": "In:Ga:Zn = 5:0:1, cooled at 30 K/ps", "note": "Over 7 of 7 sites, with a standard error of about 0.11.", "r²SCAN": -1.43, "HSE06": -1.17, "DD-PBE0": -1.18, "HISS": -1.42, "HSE06, relaxed": -1.17}, {"member": "In:Ga:Zn = 2:0:1, cooled at 30 K/ps", "note": "Over 8 of 8 sites, with a standard error of about 0.19.", "r²SCAN": -1.42, "HSE06": -1.15, "DD-PBE0": -1.16, "HISS": -1.38, "HSE06, relaxed": -1.13}, {"member": "In:Ga:Zn = 1:0:1, cooled at 10 K/ps", "note": "Over 7 of 7 sites, with a standard error of about 0.13.", "r²SCAN": -1.19, "HSE06": -0.89, "DD-PBE0": -0.91, "HISS": -1.1, "HSE06, relaxed": -0.88}, {"member": "In:Ga:Zn = 1:0:2, cooled at 10 K/ps", "note": "Over 7 of 7 sites, with a standard error of about 0.14.", "r²SCAN": -1.14, "HSE06": -0.83, "DD-PBE0": -0.85, "HISS": -1.05, "HSE06, relaxed": -0.82}, {"member": "In:Ga:Zn = 1:0:3, cooled at 30 K/ps", "note": "Over 7 of 7 sites, with a standard error of about 0.12.", "r²SCAN": -1.09, "HSE06": -0.81, "DD-PBE0": -0.84, "HISS": -1.07, "HSE06, relaxed": -0.81}, {"member": "In:Ga:Zn = 1:0:5, cooled at 30 K/ps", "note": "Over 6 of 6 sites, with a standard error of about 0.24.", "r²SCAN": -1.22, "HSE06": -0.97, "DD-PBE0": -0.99, "HISS": -1.26, "HSE06, relaxed": -0.97}], "agreement": {"margin": 0.34, "all methods": {"on_each_member's_sign": {"agree": 7, "disagree": 0}, "on_each_pair's_order": {"agree": 0, "disagree": 0, "too_close_to_tell": 21}}, "HSE06 against r²SCAN": {"on_each_member's_sign": {"agree": 7, "disagree": 0}, "on_each_pair's_order": {"agree": 0, "disagree": 0, "too_close_to_tell": 21}, "mean_difference": 0.29, "mean_absolute_difference_as_percent_of_the_mean_size": 22.6, "mean_absolute_difference_in_changes_between_members_as_percent_of_their_mean_size": null}, "DD-PBE0 against r²SCAN": {"on_each_member's_sign": {"agree": 7, "disagree": 0}, "on_each_pair's_order": {"agree": 0, "disagree": 0, "too_close_to_tell": 21}, "mean_difference": 0.273, "mean_absolute_difference_as_percent_of_the_mean_size": 21.2, "mean_absolute_difference_in_changes_between_members_as_percent_of_their_mean_size": null}, "HISS against r²SCAN": {"on_each_member's_sign": {"agree": 7, "disagree": 0}, "on_each_pair's_order": {"agree": 0, "disagree": 0, "too_close_to_tell": 21}, "mean_difference": 0.06, "mean_absolute_difference_as_percent_of_the_mean_size": 5.6, "mean_absolute_difference_in_changes_between_members_as_percent_of_their_mean_size": null}, "HSE06, relaxed against r²SCAN": {"on_each_member's_sign": {"agree": 7, "disagree": 0}, "on_each_pair's_order": {"agree": 0, "disagree": 0, "too_close_to_tell": 21}, "mean_difference": 0.296, "mean_absolute_difference_as_percent_of_the_mean_size": 23.0, "mean_absolute_difference_in_changes_between_members_as_percent_of_their_mean_size": null}}}, {"quantity": "the mean over sites of the formation energy at charge 0, as a whole molecule, in eV", "methods_and_checks": ["Plane-wave PAW DFT in our DFT code, in periodic amorphous cells of about 72 metal atoms that a learned potential quenched and r²SCAN relaxed. r²SCAN found the structures, and the hybrids are single points there. DD-PBE0 has 1/ε∞ of exact exchange, and HISS is a double range-separated hybrid. Each site is an O that was chosen beside its cell's widest void. \"HSE06, relaxed\" is no single point, but has each structure converged again in HSE06. At each charge DFT relaxed starting structures about the site. Where a first round of those gave a form of the wanted sort, with an even number of electrons, a learned potential proposed more. The lowest form of that sort was taken, which needn't be the lowest in the cell. Where hops were searched, it then settled, step by step, into any lower minimum that it reaches with its charge kept, either over less than 0.2 eV or, if that minimum is no hop away, by a way no higher than its lowest hop. The film wasn't annealed about it. Only the neutral molecule was searched, whole or split into two hydroxyls. For those, each H in turn was also tried on every O within 6 Å of the chosen one, so they needn't be neighbours. The first starts lay within about 3.5 Å of the chosen O, and were followed wherever they relaxed to. No dispersion correction was added, which would lower a molecule's energy in the film. Its turning and rattling are treated as harmonic vibrations, which is crude in a wide void. A formation energy counts from the free molecule at rest. A site that has no such form, as one that traps nothing, has no value. Two sites that lead to one form count once. The methods share their sites, so they can agree on a difference that is only the sites' scatter. At 30 sites of ten such defects in three compositions, r²SCAN's search was repeated with up to twice the starts and other random shakes. Of their 55 forms, 51 kept their energy within 0.05 eV. The other four differed by 0.3 to 0.5 eV (20 to 35% of r²SCAN's mean gap), two each way, so a search can miss a lower form. In cells four times as large, relaxed again in r²SCAN at the lower cutoff and with no new search, 55 formation energies moved by 0.13 eV, and 39 levels by 0.12 (root mean squares; both about 9% of that gap). Those of charged added O, of two holes and of two trapped electrons moved by up to 0.5. At the same structures, 16 r²SCAN levels differed in VASP by 0.04 eV, and 47 formation energies by 0.08 (root mean squares; 3 and 6% of that gap). No energy or level of this defect in an amorphous film was compared with a measurement, so those and their trends with composition are unchecked. In crystals, the enthalpies of making Zn(OH)₂, GaOOH and In(OH)₃ from their metals' oxides and water vapour were compared with measured ones, at 298 K and with r²SCAN's harmonic modes. HSE06's were 20% off (0.14 eV for each H₂O; a root mean square), within our bar of 0.2 eV, DD-PBE0's 19%, HISS's 18% and r²SCAN's 6%. HSE06's changes between metals were off by 97% of the measured changes (0.2 eV), which misses our bar of 50%, mostly as it binds GaOOH's water too weakly. The other hybrids' were about as far off, and r²SCAN's by 25%."], "members": [{"member": "In:Ga:Zn = 1:0:0, cooled at 30 K/ps", "note": "Over 7 of 7 sites, with a standard error of about 0.10.", "r²SCAN": -0.72, "HSE06": -0.46, "DD-PBE0": -0.47, "HISS": -0.64, "HSE06, relaxed": -0.46}, {"member": "In:Ga:Zn = 5:0:1, cooled at 30 K/ps", "note": "Over 7 of 7 sites, with a standard error of about 0.16.", "r²SCAN": -0.78, "HSE06": -0.47, "DD-PBE0": -0.48, "HISS": -0.58, "HSE06, relaxed": -0.48}, {"member": "In:Ga:Zn = 2:0:1, cooled at 30 K/ps", "note": "Over 8 of 8 sites, with a standard error of about 0.11.", "r²SCAN": -0.81, "HSE06": -0.51, "DD-PBE0": -0.53, "HISS": -0.66, "HSE06, relaxed": -0.5}, {"member": "In:Ga:Zn = 1:0:1, cooled at 10 K/ps", "note": "Over 7 of 7 sites, with a standard error of about 0.12.", "r²SCAN": -0.53, "HSE06": -0.22, "DD-PBE0": -0.24, "HISS": -0.35, "HSE06, relaxed": -0.22}, {"member": "In:Ga:Zn = 1:0:2, cooled at 10 K/ps", "note": "Over 7 of 7 sites, with a standard error of about 0.11.", "r²SCAN": -0.47, "HSE06": -0.15, "DD-PBE0": -0.17, "HISS": -0.29, "HSE06, relaxed": -0.15}, {"member": "In:Ga:Zn = 1:0:3, cooled at 30 K/ps", "note": "Over 5 of 7 sites, with a standard error of about 0.15. Those that have it needn't be typical.", "r²SCAN": -0.54, "HSE06": -0.27, "DD-PBE0": -0.29, "HISS": -0.47, "HSE06, relaxed": -0.27}, {"member": "In:Ga:Zn = 1:0:5, cooled at 30 K/ps", "note": "Over 5 of 6 sites, with a standard error of about 0.29.", "r²SCAN": -0.3, "HSE06": -0.03, "DD-PBE0": -0.05, "HISS": -0.24, "HSE06, relaxed": -0.03}], "agreement": {"margin": 0.41, "all methods": {"on_each_member's_sign": {"agree": 3, "disagree": 0, "too_close_to_tell": 4}, "on_each_pair's_order": {"agree": 1, "disagree": 0, "too_close_to_tell": 20}}, "HSE06 against r²SCAN": {"on_each_member's_sign": {"agree": 3, "disagree": 0, "too_close_to_tell": 4}, "on_each_pair's_order": {"agree": 3, "disagree": 0, "too_close_to_tell": 18}, "mean_difference": 0.291, "mean_absolute_difference_as_percent_of_the_mean_size": 49.2, "mean_absolute_difference_in_changes_between_members_as_percent_of_their_mean_size": null}, "DD-PBE0 against r²SCAN": {"on_each_member's_sign": {"agree": 3, "disagree": 0, "too_close_to_tell": 4}, "on_each_pair's_order": {"agree": 3, "disagree": 0, "too_close_to_tell": 18}, "mean_difference": 0.274, "mean_absolute_difference_as_percent_of_the_mean_size": 46.3, "mean_absolute_difference_in_changes_between_members_as_percent_of_their_mean_size": null}, "HISS against r²SCAN": {"on_each_member's_sign": {"agree": 4, "disagree": 0, "too_close_to_tell": 3}, "on_each_pair's_order": {"agree": 1, "disagree": 0, "too_close_to_tell": 20}, "mean_difference": 0.131, "mean_absolute_difference_as_percent_of_the_mean_size": 22.2, "mean_absolute_difference_in_changes_between_members_as_percent_of_their_mean_size": null}, "HSE06, relaxed against r²SCAN": {"on_each_member's_sign": {"agree": 3, "disagree": 0, "too_close_to_tell": 4}, "on_each_pair's_order": {"agree": 3, "disagree": 0, "too_close_to_tell": 18}, "mean_difference": 0.291, "mean_absolute_difference_as_percent_of_the_mean_size": 49.2, "mean_absolute_difference_in_changes_between_members_as_percent_of_their_mean_size": null}}}, {"quantity": "the mean over sites of the energy of the lowest two hydroxyls over the lowest whole molecule's, in eV", "methods_and_checks": ["Plane-wave PAW DFT in our DFT code, in periodic amorphous cells of about 72 metal atoms that a learned potential quenched and r²SCAN relaxed. r²SCAN found the structures, and the hybrids are single points there. DD-PBE0 has 1/ε∞ of exact exchange, and HISS is a double range-separated hybrid. Each site is an O that was chosen beside its cell's widest void. \"HSE06, relaxed\" is no single point, but has each structure converged again in HSE06. At each charge DFT relaxed starting structures about the site. Where a first round of those gave a form of the wanted sort, with an even number of electrons, a learned potential proposed more. The lowest form of that sort was taken, which needn't be the lowest in the cell. Where hops were searched, it then settled, step by step, into any lower minimum that it reaches with its charge kept, either over less than 0.2 eV or, if that minimum is no hop away, by a way no higher than its lowest hop. The film wasn't annealed about it. Only the neutral molecule was searched, whole or split into two hydroxyls. For those, each H in turn was also tried on every O within 6 Å of the chosen one, so they needn't be neighbours. The first starts lay within about 3.5 Å of the chosen O, and were followed wherever they relaxed to. No dispersion correction was added, which would lower a molecule's energy in the film. Its turning and rattling are treated as harmonic vibrations, which is crude in a wide void. A formation energy counts from the free molecule at rest. A site that has no such form, as one that traps nothing, has no value. Two sites that lead to one form count once. The methods share their sites, so they can agree on a difference that is only the sites' scatter. At 30 sites of ten such defects in three compositions, r²SCAN's search was repeated with up to twice the starts and other random shakes. Of their 55 forms, 51 kept their energy within 0.05 eV. The other four differed by 0.3 to 0.5 eV (20 to 35% of r²SCAN's mean gap), two each way, so a search can miss a lower form. In cells four times as large, relaxed again in r²SCAN at the lower cutoff and with no new search, 55 formation energies moved by 0.13 eV, and 39 levels by 0.12 (root mean squares; both about 9% of that gap). Those of charged added O, of two holes and of two trapped electrons moved by up to 0.5. At the same structures, 16 r²SCAN levels differed in VASP by 0.04 eV, and 47 formation energies by 0.08 (root mean squares; 3 and 6% of that gap). No energy or level of this defect in an amorphous film was compared with a measurement, so those and their trends with composition are unchecked. In crystals, the enthalpies of making Zn(OH)₂, GaOOH and In(OH)₃ from their metals' oxides and water vapour were compared with measured ones, at 298 K and with r²SCAN's harmonic modes. HSE06's were 20% off (0.14 eV for each H₂O; a root mean square), within our bar of 0.2 eV, DD-PBE0's 19%, HISS's 18% and r²SCAN's 6%. HSE06's changes between metals were off by 97% of the measured changes (0.2 eV), which misses our bar of 50%, mostly as it binds GaOOH's water too weakly. The other hybrids' were about as far off, and r²SCAN's by 25%."], "members": [{"member": "In:Ga:Zn = 1:0:0, cooled at 30 K/ps", "note": "Over 6 of 7 sites, with a standard error of about 0.13.", "r²SCAN": -0.68, "HSE06": -0.58, "DD-PBE0": -0.59, "HISS": -0.56, "HSE06, relaxed": -0.58}, {"member": "In:Ga:Zn = 5:0:1, cooled at 30 K/ps", "note": "Over 7 of 7 sites, with a standard error of about 0.14.", "r²SCAN": -0.65, "HSE06": -0.7, "DD-PBE0": -0.7, "HISS": -0.84, "HSE06, relaxed": -0.69}, {"member": "In:Ga:Zn = 2:0:1, cooled at 30 K/ps", "note": "Over 8 of 8 sites, with a standard error of about 0.14.", "r²SCAN": -0.61, "HSE06": -0.63, "DD-PBE0": -0.64, "HISS": -0.72, "HSE06, relaxed": -0.63}, {"member": "In:Ga:Zn = 1:0:1, cooled at 10 K/ps", "note": "Over 7 of 7 sites, with a standard error of about 0.18.", "r²SCAN": -0.65, "HSE06": -0.66, "DD-PBE0": -0.67, "HISS": -0.74, "HSE06, relaxed": -0.65}, {"member": "In:Ga:Zn = 1:0:2, cooled at 10 K/ps", "note": "Over 7 of 7 sites, with a standard error of about 0.16.", "r²SCAN": -0.66, "HSE06": -0.68, "DD-PBE0": -0.68, "HISS": -0.76, "HSE06, relaxed": -0.67}, {"member": "In:Ga:Zn = 1:0:3, cooled at 30 K/ps", "note": "Over 5 of 7 sites, with a standard error of about 0.07. Those that have it needn't be typical.", "r²SCAN": -0.52, "HSE06": -0.5, "DD-PBE0": -0.51, "HISS": -0.56, "HSE06, relaxed": -0.51}, {"member": "In:Ga:Zn = 1:0:5, cooled at 30 K/ps", "note": "Over 5 of 6 sites, with a standard error of about 0.06.", "r²SCAN": -0.89, "HSE06": -0.92, "DD-PBE0": -0.93, "HISS": -1.01, "HSE06, relaxed": -0.92}], "agreement": {"margin": 0.25, "all methods": {"on_each_member's_sign": {"agree": 7, "disagree": 0}, "on_each_pair's_order": {"agree": 2, "disagree": 0, "too_close_to_tell": 19}}, "HSE06 against r²SCAN": {"on_each_member's_sign": {"agree": 7, "disagree": 0}, "on_each_pair's_order": {"agree": 2, "disagree": 0, "too_close_to_tell": 19}, "mean_difference": -0.00143, "mean_absolute_difference_as_percent_of_the_mean_size": 5.4, "mean_absolute_difference_in_changes_between_members_as_percent_of_their_mean_size": null}, "DD-PBE0 against r²SCAN": {"on_each_member's_sign": {"agree": 7, "disagree": 0}, "on_each_pair's_order": {"agree": 2, "disagree": 0, "too_close_to_tell": 19}, "mean_difference": -0.00857, "mean_absolute_difference_as_percent_of_the_mean_size": 5.6, "mean_absolute_difference_in_changes_between_members_as_percent_of_their_mean_size": null}, "HISS against r²SCAN": {"on_each_member's_sign": {"agree": 7, "disagree": 0}, "on_each_pair's_order": {"agree": 2, "disagree": 0, "too_close_to_tell": 19}, "mean_difference": -0.0757, "mean_absolute_difference_as_percent_of_the_mean_size": 16.5, "mean_absolute_difference_in_changes_between_members_as_percent_of_their_mean_size": null}, "HSE06, relaxed against r²SCAN": {"on_each_member's_sign": {"agree": 7, "disagree": 0}, "on_each_pair's_order": {"agree": 2, "disagree": 0, "too_close_to_tell": 19}, "mean_difference": 0.00143, "mean_absolute_difference_as_percent_of_the_mean_size": 4.5, "mean_absolute_difference_in_changes_between_members_as_percent_of_their_mean_size": null}}}]}